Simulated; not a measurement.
{"formula": "Ag3PdF8", "space_group": "C222", "property": "Bader charges", "method": {"name": "r²SCAN, with Bader's analysis of the density", "program": "our DFT code", "known_error": "In our tests on over 100 crystals, our DFT code's and VASP's mean charges of an element differed by 0.01 e in the median, and by about 0.3 e at most, in perchlorates, where our DFT code's match a calculation with all the electrons."}, "notes": ["Sites are numbered by element in the order of the structure's list, and are given only where an element's atoms differ by 0.05 e or more.", "A Bader charge is not an oxidation state: in a salt it's usually smaller, and in an alloy it also counts how the atoms share the space.", "Our own script averages the atoms' charges, and gives any maximum of the density on a bond between two like atoms of a non-metal or metalloid to those atoms.", "Electrons between the atoms, as in an electride, count as an atom's unless the density has a maximum there.", "The remaining notes are on the crystal's structure and ground state.", "Without a U, r²SCAN can turn an insulating oxide or halide with moments into a metal.", "r²SCAN can give a metal moments that are too large, or that the real one lacks, and can choose the wrong order."], "caution": "The crystal's structure or ground state is in some doubt; see the notes after the results.", "structure": {"cell": {"a": 5.573, "b": 10.806, "c": 6.856}, "sites": [["Ag", "2a", 0, 0, 0], ["Ag", "4k", 0.25, 0.25, 0.7568], ["Pd", "2d", 0, 0, 0.5], ["F", "4g", 0, 0.1956, 0], ["F", "4h", 0, 0.1795, 0.5], ["F", "8l", 0.2352, 0.0055, 0.7044]], "relaxed_in": "r²SCAN", "starting_structure": "a calculated one from the Alexandria database"}, "values": {"mean_charges_e": {"Ag": 0.99, "Pd": 1.85, "F": -0.6}, "charges_of_unlike_sites_e": {"Ag1": 1.08, "Ag2": 0.95, "F1": -0.66, "F2": -0.59, "F3": -0.58}, "mean_basin_volumes_Å3": {"Ag": 19.7, "Pd": 10.5, "F": 15.0}}, "ground_state": {"method": "r²SCAN", "program": "our DFT code", "energy_above_hull_meV_per_atom": 83, "magnetic_order": "ferromagnetic", "kind_of_order_is_decided_in_this_method": false}, "notes_on_the_results": {"notes": ["The basins leave out 8% of the cell, where the density is under 0.001 electrons per bohr³.", "The remaining notes are on the crystal's structure and ground state.", "The crystal lies 83 meV per atom above another structure of this formula, one built by analogy with a form of CeAg₃F₈, in space group R-3m.", "The magnetic order is undecided, since the lowest states are too close to rank with confidence."]}, "run_times": {"this_property": ["Our DFT code, r²SCAN single point with Bader charges (12 atoms, 480 k-points, spin-polarised): 60 s on 16 vCPUs (AMD EPYC)."]}}